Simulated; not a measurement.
{"formula": "KPd2O3", "space_group": "R-3m", "property": "Seebeck coefficient against doping and temperature", "of": {"carriers": "electrons"}, "method": {"name": "Boltzmann equation at a constant relaxation time, on HSE06's bands with spin–orbit coupling, as our own script fitted them to its levels and r²SCAN's", "program": "The DFT code and BoltzTraP2 26.3.1", "known_error": "In our tests on 16 doped crystals with gaps under 1 eV in r²SCAN, it missed 66 measured coefficients by 20 μV/K in the median, and nine in ten by under 70."}, "notes": ["BoltzTraP2 interpolated the bands from 138 k-points that symmetry leaves distinct, and misses further points near the edges by about 1 meV.", "Each mass is that of one parabolic band with as many electrons and the same conductivity or Seebeck coefficient.", "While one sign of carrier conducts, the coefficient depends on how the relaxation time changes with energy, and not on its length. The second set of values has scattering in proportion to the density of states, which in doped crystals missed measurements by more, nearly always falling short, and sometimes had the wrong sign.", "Doping only moves the Fermi level in the static crystal's bands, which is crude at 10²¹ per cm³. Phonon drag and polarons are left out, and whether the crystal can be so doped or so heated isn't calculated."], "caution": "Some of these results are doubtful; see the notes after them.", "structure": {"cell": {"a": 6.127, "c": 18.382}, "sites": [["K", "6c", 0, 0, 0.1706], ["Pd", "3a", 0, 0, 0], ["Pd", "9e", 0.5, 0, 0], ["O", "18h", 0.1668, 0.8332, 0.7213]], "relaxed_in": "r²SCAN", "starting_structure": "a measured one from the Crystallography Open Database"}, "values": {"net_doping_per_cm3": [1e+18, 1e+19, 1e+20, 1e+21], "seebeck_coefficient_microvolt_per_K": {"300 K": [-741, -542, -344, -148], "600 K": [-790, -592, -393, -194], "900 K": [-812, -616, -417, -217]}, "seebeck_coefficient_with_scattering_by_density_of_states_microvolt_per_K": {"300 K": [-718, -520, -324, -142], "600 K": [-795, -597, -399, -204], "900 K": [-813, -621, -422, -223]}, "seebeck_coefficient_by_axis_microvolt_per_K": {"a": {"300 K": [-742, -543, -345, -148], "600 K": [-791, -592, -394, -194], "900 K": [-813, -616, -417, -217]}, "c": {"300 K": [-692, -493, -294, -95], "600 K": [-739, -540, -341, -139], "900 K": [-764, -566, -367, -165]}}, "conductivity_over_relaxation_time_1e18_per_ohm_m_s": {"300 K": [0.01, 0.1, 1.0, 9.3], "600 K": [0.0078, 0.078, 0.77, 7.2], "900 K": [0.0064, 0.064, 0.64, 6.0]}, "conductivity_over_relaxation_time_by_axis_1e18_per_ohm_m_s": {"a": {"300 K": [0.015, 0.15, 1.5, 14], "600 K": [0.012, 0.12, 1.1, 11], "900 K": [0.0095, 0.095, 0.94, 8.9]}, "c": {"300 K": [0.00053, 0.0053, 0.051, 0.36], "600 K": [0.00027, 0.0027, 0.026, 0.21], "900 K": [0.00017, 0.0017, 0.017, 0.14]}}, "undoped_seebeck_coefficient_microvolt_per_K": {"900 K": 230}, "undoped_seebeck_coefficient_with_scattering_by_density_of_states_microvolt_per_K": {"900 K": 691}, "undoped_seebeck_coefficient_by_axis_microvolt_per_K": {"a": {"900 K": 234}, "c": {"900 K": -812}}, "undoped_conductivity_over_relaxation_time_1e18_per_ohm_m_s": {"900 K": 0.00038}, "undoped_conductivity_over_relaxation_time_by_axis_1e18_per_ohm_m_s": {"a": {"900 K": 0.00056}, "c": {"900 K": 4.4e-06}}, "undoped_carriers_of_each_sign_per_cm3": {"900 K": 2.2e+16}, "fermi_level_above_the_conduction_band_bottom_eV": {"300 K": [-0.17, -0.11, -0.05, 0.02], "600 K": [-0.39, -0.27, -0.15, -0.01], "900 K": [-0.61, -0.44, -0.25, -0.06]}, "conductivity_mass_in_electron_masses": {"300 K": [2.7, 2.7, 2.8, 3.0], "600 K": [3.6, 3.6, 3.6, 3.9], "900 K": [4.4, 4.4, 4.4, 4.7]}, "seebeck_mass_in_electron_masses": {"300 K": [6.8, 6.8, 6.7, 6.0], "600 K": [5.0, 5.0, 4.9, 4.5], "900 K": [4.0, 4.0, 4.0, 3.7]}, "highest_power_factor_over_relaxation_time_1e10_W_per_m_K2_s": {"300 K": 21, "600 K": 27, "900 K": 28}, "doping_at_that_power_factor_per_cm3": {"300 K": 7e+20, "600 K": 1e+21, "900 K": 1e+21}, "seebeck_coefficient_at_that_power_factor_microvolt_per_K": {"300 K": -183, "600 K": -194, "900 K": -217}, "gap_of_these_bands_eV": 1.71}, "ground_state": {"method": "r²SCAN", "program": "dft", "energy_above_hull_meV_per_atom": 0, "magnetic_order": "none"}, "notes_on_the_results": {"notes": ["The bands are r²SCAN's, corrected by a fit to HSE06's own levels at 35 k-points. Near the edges the fit misses a point that is left out of it by about 2 meV, on average.", "The bands have a gap of 1.71 eV, against a gap of 0.54 eV in r²SCAN with spin–orbit coupling.", "Within 0.3 eV of their bottom, the conduction bands have minima at the zone-boundary point k = (0.5, 0, 0.5) (3 valleys) and at a point near k = (0.35, 0.31, 0.5) (2 valleys, 0.16 eV higher). Here k is in the reciprocal axes of the conventional cell. Valleys with a barrier of under 15 meV between them count as one.", "The undoped values hang on the gap, and the coefficient above all on the assumption that electrons and holes have the same relaxation time. At 900 K they hold only for a perfect crystal, since a real one's defects can outnumber so few carriers. At 900 K the coefficient can be tens of μV/K off, since the sums count no state over 18 kT from the Fermi level. At 300 and 600 K the gap is too wide for the sums to give them.", "The values without an axis are for grains of all orientations side by side. It can conduct under 5% as well along c as it does at best, so the coefficient there is of little use.", "The highest power factor is sought among the dopings of 10¹⁷ to 10²¹ per cm³ that give the coefficient the carriers' own sign, and leave the Fermi level within 0.5 eV of the gap. At 600 and 900 K it is still rising at one of those limits.", "The remaining notes are on the crystal's structure and ground state.", "In our tests on compounds of Rh, Ir, Pd, Pt or Au with oxygen or a halogen, so narrow a gap in r²SCAN was typically 45 to 65% narrower than HSE06's, which may itself be too wide."]}, "run_times": {"this_property": ["r²SCAN+SOC single point with band energies, 6 runs (12 atoms, 108 k-points): from 10 s (bands at 3 k-points) to 23 s (bands at 67 k-points) on 16 vCPUs (AMD EPYC), summing to 91 s.", "Gaussian-process model of a hybrid's correction to the bands, 3 runs: 1 to 2 s each on 4 vCPUs (AMD EPYC), summing to 5 s.", "HSE06+SOC single point with band energies, 2 runs (12 atoms, 25 k-points, light settings): 1.7 min (bands at 12 k-points) and 2.1 min (bands at 18 k-points) on 16 vCPUs (AMD EPYC).", "BoltzTraP2, band interpolation and Boltzmann transport (12 atoms, 6 bands, 138 irreducible k-points): 5 s on 4 vCPUs (AMD EPYC).", "BoltzTraP2, band interpolation and search for valleys (12 atoms, 6 bands, 138 irreducible k-points): 3 s on 4 vCPUs (AMD EPYC).", "Together these used 86 vCPU-minutes."]}}